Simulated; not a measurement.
{"formula": "CdInPuCl6", "space_group": "P-31c", "property": "magnetic ordering temperature, exchange couplings and magnons", "method": {"name": "r²SCAN+U (U = 1 eV on Pu) fit to collinear orders' energies, with a classical Monte Carlo", "program": "The DFT code and UppASD 6.0.2", "known_error": "Our tests had too few crystals with such spins to give its error."}, "notes": ["These values belong to the calculated collinear order, which may well not be the real one, and another order would have others.", "The couplings are from the energies of collinear orders, with the relaxed crystal held. 9 runs were made, in cells of up to 36 atoms. The k-meshes have 8 to 32 points. The order's distortion, which is averaged out of the structure, is left out of these runs too. It lowers the calculated order, so the model can understate that order's stability and its ordering temperature.", "The Curie–Weiss temperature is much rougher than an ordering temperature, and can have the wrong sign where couplings compete.", "With the same couplings, quantum spins S would have mean-field and Curie–Weiss temperatures (S + 1)/S times as large as these classical ones.", "With a U the couplings and magnons may still be too strong. Classical spins order too low, which can hide that in the temperature.", "The remaining notes are on the crystal's structure and ground state.", "With spin–orbit coupling a gap in r²SCAN+U is usually too narrow, so it needn't be nearer the real one than the gap without.", "r²SCAN+U can choose the wrong magnetic order, or give one to a crystal that really has none."], "caution": "Some of these results are doubtful; see the notes after them.", "structure": {"cell": {"a": 7.016, "c": 13.581}, "sites": [["Cd", "2c", "1/3", "2/3", 0.25], ["In", "2b", 0, 0, 0], ["Pu", "2d", "2/3", "1/3", 0.25], ["Cl", "12i", 0.0106, 0.3726, 0.1385]], "relaxed_in": "r²SCAN+U (U = 1 eV on Pu)", "starting_structure": "a calculated one from the Alexandria database"}, "values": {"curie_temperature_K": null}, "ground_state": {"method": "r²SCAN+U", "program": "dft", "energy_above_hull_meV_per_atom": 38, "magnetic_order": "ferromagnetic", "kind_of_order_is_decided_in_this_method": false}, "notes_on_the_results": {"notes": ["Because of the f moments of Pu, none of the figures below is given as a value.", "They are fitted to E = −Σ J e·e over pairs of unit vectors, so a positive J favours parallel spins. There are 2 couplings, out to 7.9 Å, which take in those of longer bonds. The fit misses the energies by 0.00 meV per spin, where those energies span 0.08 meV per spin. The spins are Pu 5.0 μB, by the orders' net moments. Spin–orbit coupling is left out, and the functional describes the f moments of Pu badly, so what follows may be far from the truth.", "The chief couplings in meV, each with the first atom's number of such neighbours: Pu–Pu +0.02 (6 at 7.02 Å), 0.00 (6 at 7.91 Å).", "All of one atom's couplings add up to: Pu +0.12 meV.", "In the model this order is stable against every small turn, so no spiral, canting or other order lies lower.", "In a classical Monte Carlo (UppASD) it orders at 0.33 K, against 0.45 K in mean field. The Curie–Weiss temperature is +0.45 K for these classical spins.", "Magnons, by UppASD's linear spin-wave theory without anisotropy: their band is 0.07 meV wide, and the stiffness D of ħω = Dq² is 0.36 meV Å², the geometric mean of three principal values that run from 0.19 to 0.50. That is an exchange stiffness A of 0.00 pJ/m.", "The remaining notes are on the crystal's structure and ground state.", "The ground state's moments on plutonium are the spins alone, without the orbital moments that spin–orbit coupling brings. The real moments on plutonium, and their order, may be quite different, or they may vanish.", "The magnetic order is undecided, since the lowest states are too close to rank with confidence. The spins lie 7.0 Å or more apart and hardly couple, so they would be paramagnetic at all but the lowest temperatures.", "An order of the f orbitals strains the crystal by up to 0.3% and shifts atoms by up to 0.02 Å, which is averaged out in the structure that is given."]}, "run_times": {"this_property": ["r²SCAN+U single point, 2 runs (18 atoms, 32 k-points, spin-polarised): 66 s to 1.7 min each on 4 vCPUs (AMD EPYC).", "r²SCAN+U single point, 7 runs (36 atoms, spin-polarised): from 32 s (12 k-points) to 2.9 min (16 k-points) on 16 vCPUs, summing to 8.9 min.", "UppASD, classical Heisenberg Monte Carlo temperature scan with the model's ground state and spin waves (2 spins and 12 couplings per cell, supercells of some thousands of spins): 20 s on 16 vCPUs (AMD EPYC).", "Together these used 2.6 vCPU-hours."]}}